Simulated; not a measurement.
{"formula": "SmPdZn", "space_group": "P-62m", "property": "plasma frequency and Fermi velocity", "method": {"name": "r²SCAN", "program": "Our DFT code and BoltzTraP2 26.3.1", "known_error": "In our tests on 28 metals, its plasma frequencies missed the measured ones by 13% in the median and were mostly too high, most of all in the magnets Fe and FeSn, at 1.7 and 2.6 times the measured."}, "notes": ["BoltzTraP2 interpolated the bands from 629 irreducible k-points. The sums over the Fermi surface are at 300 K, without spin–orbit coupling. The plasma frequency is Drude's, unscreened. All electrons are taken to have one mean free path λ, which isn't calculated. Correlations that make electrons heavier are left out.", "The remaining notes are on the crystal's structure and ground state.", "A real form can lie above another if it is made at high pressure or temperature. DFT can also misrank two forms, as r²SCAN puts rutile above anatase, and hcp Co above bcc.", "Sm is calculated as trivalent, with its 4f electrons held in the core, so their moment and levels are left out. Its PAW file is pslibrary's, regenerated with an added f projector that was set by agreement with VASP."], "caution": "The crystal's structure or ground state is in some doubt; see the notes after the results.", "values": {"plasma_frequency_eV": 3.73, "rms_fermi_velocity_1e5_m_per_s": 4.0, "resistivity_times_mean_free_path_1e-16_ohm_m2": 15.5, "lowest_plasma_frequency_eV": 3.2, "highest_plasma_frequency_eV": 4.6, "resistivity_times_mean_free_path_along_best_axis_1e-16_ohm_m2": 10.5, "resistivity_times_mean_free_path_along_worst_axis_1e-16_ohm_m2": 20.5}, "structure": {"cell": {"a": 7.334, "c": 3.904}, "sites": [["Sm", "3f", 0.4078, 0, 0], ["Pd", "1a", 0, 0, 0], ["Pd", "2d", "1/3", "2/3", 0.5], ["Zn", "3g", 0.7561, 0, 0.5]], "relaxed_in": "r²SCAN", "starting_structure": "a calculated one from the Materials Project"}, "ground_state": {"method": "r²SCAN", "program": "our DFT code", "energy_above_hull_meV_per_atom": 9, "magnetic_order_without_4f_moments": "none"}, "notes_on_the_results": {"notes": ["The plasma frequency is 3.20 eV in the ab plane and 4.60 along c, with a root mean square of 3.73. On their own k-mesh, these sums have 0.67 states per eV and atom at the Fermi level.", "The resistivity times λ is 20.5 × 10⁻¹⁶ Ω m² in the ab plane and 10.5 along c, with a harmonic mean of 15.5.", "The remaining notes are on the crystal's structure and ground state.", "The crystal lies 9 meV per atom above another structure of this formula, one built by analogy with a form of CePdZn, in space group Pnma."]}, "run_times": {"this_property": ["Our DFT code, r²SCAN single point with band energies, 2 runs (9 atoms, 270 k-points): 25 s (bands at 56 k-points) and 39 s (bands at 108 k-points) on 4 vCPUs (AMD EPYC).", "Our DFT code, r²SCAN single point with band energies, 5 runs (9 atoms, 270 k-points): from 20 s (bands at 320 k-points) to 31 s (bands at 629 k-points) on 16 vCPUs (AMD EPYC), summing to 2.0 min.", "BoltzTraP2, band interpolation and Boltzmann transport, 4 runs (9 atoms, 6 bands): from 4 s (56 irreducible k-points) to 6 s (629 irreducible k-points) on 4 vCPUs, summing to 19 s.", "Together these used 38 vCPU-minutes."]}}